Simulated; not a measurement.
{"formula": "NbNiAl", "space_group": "I4mm", "property": "band gap", "method": {"name": "HSE06, without phonons or spin–orbit coupling", "program": "dft", "known_error": "In our tests HSE06 closed several narrow gaps, of up to 0.3 eV, and an optical one of 0.75 eV. A zero can also be false where the real crystal has a lower symmetry."}, "values": {"band_gap_eV": 0.0}, "structure": {"cell": {"a": 2.822, "c": 10.562}, "sites": [["Nb", "2a", 0, 0, 0], ["Ni", "2a", 0, 0, 0.3235], ["Al", "2a", 0, 0, 0.6905]], "relaxed_in": "r²SCAN", "starting_structure": "a calculated one from the Alexandria database"}, "ground_state": {"method": "r²SCAN", "program": "dft", "energy_above_hull_meV_per_atom": 51, "band_gap_eV": 0.0, "magnetic_order": "none"}, "notes_on_the_results": {"notes": ["The remaining notes are on the crystal's structure and ground state.", "The crystal lies 51 meV per atom above another structure of this formula, one from Alexandria in space group Imma."]}, "run_times": {"this_property": ["HSE06 single point with band energies (3 atoms, 512 k-points, bands at 6 k-points): 16 s on 16 vCPUs (Intel Xeon)."]}}